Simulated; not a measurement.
{"formula": "TaAl3", "space_group": "Pmmn", "property": "Bader charges", "method": {"name": "r²SCAN, with Bader's analysis of the density", "program": "our DFT code", "known_error": "In our tests on over 100 crystals, our DFT code's and VASP's mean charges of an element differed by 0.01 e in the median, and by about 0.3 e at most, in perchlorates, where our DFT code's match a calculation with all the electrons."}, "notes": ["Sites are numbered by element in the order of the structure's list, and are given only where an element's atoms differ by 0.05 e or more.", "A Bader charge is not an oxidation state: in a salt it's usually smaller, and in an alloy it also counts how the atoms share the space.", "Our own script averages the atoms' charges, and gives any maximum of the density on a bond between two like atoms of a non-metal or metalloid to those atoms.", "Electrons between the atoms, as in an electride, count as an atom's unless the density has a maximum there.", "The values leave out spin–orbit coupling."], "caution": "The crystal's structure or ground state is in some doubt; see the notes after the results.", "structure": {"origin_choice": 2, "cell": {"a": 5.399, "b": 13.81, "c": 5.044}, "sites": [["Ta", "2a", 0.25, 0.25, 0.0806], ["Ta", "4e", 0.25, 0.5819, 0.6444], ["Al", "2b", 0.25, 0.75, 0.9395], ["Al", "4e", 0.25, 0.0831, 0.36], ["Al", "4f", 0.0006, 0.25, 0.5649], ["Al", "8g", 0.0009, 0.583, 0.1438]], "relaxed_in": "r²SCAN", "starting_structure": "a calculated one from the Alexandria database"}, "values": {"mean_charges_e": {"Ta": -1.29, "Al": 0.43}, "charges_of_unlike_sites_e": {"Ta1": -1.38, "Ta2": -1.25, "Al1": 0.53, "Al2": 0.54, "Al3": 0.31, "Al4": 0.42}, "mean_basin_volumes_Å3": {"Ta": 24.3, "Al": 12.8}}, "ground_state": {"method": "r²SCAN", "program": "our DFT code", "energy_above_hull_meV_per_atom": 34, "magnetic_order": "none"}, "notes_on_the_results": {"notes": ["The remaining notes are on the crystal's structure and ground state.", "The crystal lies 34 meV per atom above another structure of this formula, a measured one (COD 4312726) in space group I4/mmm.", "The ground state's bands, in r²SCAN, touch or overlap only slightly, and that functional can close a real gap."]}, "run_times": {"this_property": ["Our DFT code, r²SCAN single point with Bader charges (24 atoms, 240 k-points): 59 s on 16 vCPUs (AMD EPYC)."]}}